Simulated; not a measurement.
{"formula": "CeHg2In3Br6", "space_group": "C2/m", "property": "band gap", "method": {"name": "HSE06, without phonons or spin–orbit coupling", "program": "dft", "known_error": "In our tests HSE06 left no gap in two magnets that are measured to have one of about 1 eV or more."}, "notes": ["The calculation keeps the crystal's symmetry, so it could miss a gap that needs orbitals or charges to order, or atoms to pair.", "The remaining notes are on the crystal's structure and ground state.", "r²SCAN+U can choose the wrong magnetic order, or give one to a crystal that really has none."], "caution": "The crystal's structure or ground state is in some doubt; see the notes after the results.", "values": {"band_gap_eV": 0.0, "sizes_of_the_largest_moments_within_atomic_spheres_μB": {"Ce": 0.99}}, "structure": {"cell": {"a": 16.075, "b": 8.127, "c": 6.768, "beta": 95.79}, "sites": [["Ce", "2a", 0, 0, 0], ["Hg", "4i", 0.3553, 0, 0.2243], ["In", "2d", 0, 0.5, 0.5], ["In", "4e", 0.25, 0.25, 0], ["Br", "4i", 0.1356, 0, 0.7433], ["Br", "8j", 0.0923, 0.2552, 0.2364]], "relaxed_in": "r²SCAN+U (U = 1 eV on Ce)", "starting_structure": "a calculated one from the Alexandria database"}, "ground_state": {"method": "r²SCAN+U", "program": "dft", "energy_above_hull_meV_per_atom": 63, "band_gap_eV": 0.0, "band_gap_with_spin_orbit_eV": 0.0, "magnetic_order": "ferromagnetic", "kind_of_order_is_decided_in_this_method": false}, "notes_on_the_results": {"notes": ["The bands touch, cross or nearly do, so any gap is under 0.05 eV.", "The band edges aren't followed once the gap has closed, so how far the bands overlap or have crossed is unknown.", "Neither spin has a gap at the Fermi level in HSE06.", "The remaining notes are on the crystal's structure and ground state.", "The magnetic order is undecided, since the states that were compared may fill their orbitals differently.", "The crystal comes out as a metal with its U, which suits insulators: a U favours moments, and an order of charges or orbitals that would open a gap can be missed."]}, "run_times": {"this_property": ["HSE06 single point with band energies, 2 runs (12 atoms, 48 k-points, bands at 6 k-points, spin-polarised): 4.4 to 9.3 min each on 32 vCPUs.", "PBEsol+U single point, 2 runs (12 atoms, 9 k-points, spin-polarised): 6 to 15 s each on 4 vCPUs (AMD EPYC).", "PBEsol+U search for the lowest filling of the orbitals (12 atoms, 9 k-points, spin-polarised, light settings): 24 s on 4 vCPUs (AMD EPYC).", "HSE06 single point with band energies, with its SCF unconverged (12 atoms, 48 k-points, bands at 6 k-points, spin-polarised): 61 s on 32 vCPUs (AMD EPYC).", "Together these used 7.9 vCPU-hours."]}}